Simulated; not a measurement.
{"kind": "a ferroelectric domain wall in a random alloy", "material": "PbTi₀.₇₅₀Zr₀.₂₅₀O₃", "phase": "the tetragonal perovskite (P4mm), whose non-polar parent is cubic", "condition": "on its own relaxed lattice", "wall": "180° wall on (100)", "method": "Plane-wave PAW DFT at 0 K, with no applied field and no zero-point energy, in the DFT code, whose builds are named with the runs below. The main method is r²SCAN+rVV10, on whose forces the structures were relaxed. The periodic cell has 180 sites and two walls, and is 36 Å long. It holds one random arrangement (number 2), with the guests spread evenly over the planes, and its lattice is the single domain's, relaxed in the host's shape. The wall's energy is the mean of four walls, from two cells in which the domains have changed places, so that the alloy's local preference for either domain cancels. One wall was then put at four places, 3.9 Å apart, which climbing elastic bands join, with the wall held flat, so that all the rows of atoms in one plane reverse together. A wall that moves row by row meets lower barriers. The learned potential PET-MAD proposed starts and steps. It relaxed 6 shaken copies of each single domain, 11 of each place of the wall and several starting paths for each band, and DFT tried the lowest. A copy of a single domain in which a row had reversed wasn't counted, though in a rich alloy one can be lower. The values in r²SCAN, PBEsol, LDA and HSE06 are single points on the main method's structures, which tend to agree better than separate relaxations would. In one test such points' barriers in the LDA and HSE06 changed by 15 mJ/m² with the cell's length, or about a fifth of a typical 180° wall's. The DFT code's energies are on a shifted 3×3×1 k-mesh, where the relaxations and the images of the bands had 2×2×1, at a cutoff of 540 eV (510 in HSE06). Its search for lower electronic states was on for each of those points, which were closed shells, without spin.", "numerical_checks": "One arrangement in a small cell is only a sample. Along one series of AlScN the wall's energy strayed from a smooth trend by up to about 20%. Barriers hold only for the cell that is named, since in AlN eight lone defects' effects on one changed by 100% of their mean size, on average, in a cell of twice the area.", "series": ["The 180° wall on (100), in PbTiO₃ alloyed with Zr, in arrangement 2, changing the share of its Ti that is replaced", "The 180° wall on (100), in PbTiO₃ with about 25% of its Ti replaced, in arrangement 2, changing the guests"], "lab_check": "No measured barrier or binding energy was found, nor any directly measured wall energy, so those are unchecked. The check on walls' widths was missed. In the main method PbTiO₃'s 90° wall has a width 2ξ of 3.5 Å, against 10 to 15 Å imaged at room temperature (65 to 77% less), and its energy of 70 mJ/m² is 40% above an estimate from those images (both as quoted in arXiv:cond-mat/0109257). Its 180° wall on SrTiO₃'s lattice goes from −90% to +90% in 1.4 cells, against 2 to 3 (arXiv:2209.01912). BaTiO₃'s 90° wall couldn't be compared, since its unstrained tetragonal phase is unstable at 0 K. PbTiO₃'s c/a is 1.086 in the main method and 1.167 in plain r²SCAN, against 1.064 at room temperature (2 and 10% more; doi:10.1107/S2052520616005114). Fe paired with an oxygen vacancy pins walls more than Nb does, as the hardening of PZT suggests (PMC5458888).", "wall_energy_mJ_per_m2": {"r²SCAN+rVV10": 159, "r²SCAN": 161, "PBEsol": 147, "LDA": 156, "HSE06": 172}, "mean_barrier_of_the_three_steps_in_both_directions_mJ_per_m2": {"r²SCAN+rVV10": 69, "r²SCAN": 71, "PBEsol": 69, "LDA": 76, "HSE06": 83}, "agreement": "The methods agree on the sign of the wall's energy, and span 15% of the largest value. The methods agree on the sign of the mean barrier to one step of the wall, and span 17% of the largest value.", "frame": "The wall lies in the xy plane, with the domain A above it and B below, and a step moves it upwards, so that B grows. From the non-polar parent, A's cations are shifted against its anions towards +x, and B's towards −x, and at a 90° wall both towards +z as well. A row is a line of atoms along x.", "steps": [{"band": 1, "cations_in_the_rows_that_reverse": {"Pb": 8, "Ti": 3, "Zr": 1}, "barrier_upwards_and_downwards_eV": {"r²SCAN+rVV10": [0.227, 0.255], "r²SCAN": [0.233, 0.264], "PBEsol": [0.225, 0.251], "LDA": [0.228, 0.264], "HSE06": [0.258, 0.302]}}, {"band": 2, "cations_in_the_rows_that_reverse": {"Pb": 8, "Zr": 1, "Ti": 3}, "barrier_upwards_and_downwards_eV": {"r²SCAN+rVV10": [0.324, 0.304], "r²SCAN": [0.333, 0.314], "PBEsol": [0.325, 0.306], "LDA": [0.353, 0.336], "HSE06": [0.374, 0.355]}}, {"band": 3, "cations_in_the_rows_that_reverse": {"Pb": 8, "Ti": 3, "Zr": 1}, "barrier_upwards_and_downwards_eV": {"r²SCAN+rVV10": [0.312, 0.28], "r²SCAN": [0.326, 0.293], "PBEsol": [0.31, 0.281], "LDA": [0.362, 0.328], "HSE06": [0.401, 0.36]}}], "in_r²SCAN+rVV10": {"lattice_Å": {"a": 3.945, "c": 4.183}, "shift_between_the_domains_as_a_share_of_the_pure_host's": 0.941, "wall's_area_in_the_cell_Å2": 66.0, "pure_host's_wall_energy_mJ_per_m2": 222, "bonds_and_charges": {"about": "An ion's neighbours are the counter-ions within 1.27 times the mean of its three shortest bonds.", "in_a_single_domain": {"Pb": {"ions_by_number_of_neighbours": {"8": 26, "11": 2, "12": 8}, "shortest_mean_longest_bond_Å": [2.474, 2.732, 3.213], "least_and_most_Bader_charge": [1.4, 1.43]}, "O": {"least_and_most_Bader_charge": [-1.34, -1.17]}, "Ti": {"ions_by_number_of_neighbours": {"5": 10, "6": 17}, "shortest_mean_longest_bond_Å": [1.747, 1.979, 2.41], "least_and_most_Bader_charge": [2.29, 2.33]}, "Zr": {"ions_by_number_of_neighbours": {"6": 9}, "shortest_mean_longest_bond_Å": [1.949, 2.104, 2.413], "least_and_most_Bader_charge": [2.62, 2.63]}}, "within_2.9_Å_of_the_walls": {"Pb": {"ions_by_number_of_neighbours": {"11": 5, "12": 3}, "shortest_mean_longest_bond_Å": [2.471, 2.839, 3.227], "least_and_most_Bader_charge": [1.41, 1.42]}, "O": {"least_and_most_Bader_charge": [-1.33, -1.2]}, "Ti": {"ions_by_number_of_neighbours": {"5": 4, "6": 8}, "shortest_mean_longest_bond_Å": [1.796, 1.98, 2.365], "least_and_most_Bader_charge": [2.29, 2.33]}, "Zr": {"ions_by_number_of_neighbours": {"6": 4}, "shortest_mean_longest_bond_Å": [2.014, 2.101, 2.347], "least_and_most_Bader_charge": [2.64, 2.64]}}}}, "gap_on_the_k-mesh,_which_misses_Γ,_in_a_single_domain_and_with_the_walls_eV": {"r²SCAN+rVV10": [2.48, 2.58], "HSE06": [3.4, 3.49]}, "structure_in_r²SCAN+rVV10": {"about": "The atoms within 2.9 Å of the plane where the domains were joined, in Å.", "cell": [[8.367, 0.0, 0.0], [0.0, 7.889, 0.0], [0.013, 0.008, 35.558]], "atoms": ["Ti 1.870 5.954 -1.971", "O 0.052 5.870 -2.016", "O 2.176 -0.074 -2.099", "Zr 1.973 2.017 -1.945", "O -0.054 1.928 -1.864", "O 2.213 4.032 -2.080", "Ti 6.092 6.017 -1.984", "O 4.300 5.900 -1.951", "O 6.334 -0.033 -1.958", "Ti 6.133 2.073 -1.958", "O 4.272 1.937 -1.909", "O 6.336 3.927 -1.947", "Pb -0.110 0.311 0.074", "O 2.026 5.858 -0.092", "Pb -0.157 4.209 0.030", "O 2.050 1.855 0.084", "Pb 4.298 0.267 0.015", "O 6.263 5.811 -0.006", "Pb 4.284 4.232 -0.024", "O 6.184 1.864 0.031", "Zr 2.167 5.963 1.968", "O -0.177 5.874 1.948", "O 1.865 0.079 2.056", "Ti 2.253 2.019 1.972", "O -0.219 1.964 1.918", "O 1.899 3.882 2.000", "Ti 6.329 6.013 1.993", "O 4.181 5.879 1.896", "O 6.144 -0.025 1.989", "Ti 6.352 2.074 2.000", "O 4.067 1.933 1.971", "O 6.137 3.929 1.982"]}, "run_times": ["r²SCAN+rVV10 relaxation of the unit cell, with starts or steps proposed by the learned potential PET-MAD, and its Berry phases (5 atoms): 31 s on 8 vCPUs (AMD EPYC).", "r²SCAN+rVV10 relaxations and elastic bands of a clean wall in the DFT code, with starts or steps proposed by the learned potential PET-MAD (45 atoms): 1,004 s on 8 vCPUs (AMD EPYC).", "r²SCAN+rVV10 single points, with a search for lower electronic states (45 atoms): 272 s on 8 vCPUs (AMD EPYC).", "r²SCAN+rVV10 relaxations of the alloy's two single domains, in the DFT code, with starts or steps proposed by the learned potential PET-MAD (180 atoms): 555 s on 16 vCPUs (Intel Xeon).", "r²SCAN+rVV10 relaxations of the alloy with the wall at one place, in the DFT code, with starts or steps proposed by the learned potential PET-MAD, 5 runs (180 atoms): 519 to 817 s each on 16 vCPUs (AMD EPYC).", "r²SCAN+rVV10 elastic bands of one step of the wall, in the DFT code, with starts or steps proposed by the learned potential PET-MAD, 3 runs (180 atoms): 1,526 to 2,429 s each on 16 vCPUs (AMD EPYC).", "r²SCAN+rVV10 single points, with a search for lower electronic states (180 atoms): 4,394 s on 16 vCPUs (AMD EPYC 9755).", "r²SCAN single points, with a search for lower electronic states (180 atoms): 4,380 s on 16 vCPUs (AMD EPYC 9755).", "PBEsol single points, with a search for lower electronic states (180 atoms): 1,302 s on 16 vCPUs (AMD EPYC 9755).", "LDA single points, with a search for lower electronic states (180 atoms): 1,520 s on 16 vCPUs (AMD EPYC 9755).", "HSE06 single points, with a search for lower electronic states (180 atoms): 472 s on one H100."]}